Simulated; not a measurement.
{"formula": "YRuGa5", "space_group": "P4/mmm", "property": "orbital make-up of the electronic states", "method": {"name": "r²SCAN, with Löwdin's projections of the states", "program": "our DFT code", "known_error": "In our tests on 61 crystals, our DFT code and VASP agreed within 0.05 eV on a centre and 1 point on a share nine times in ten, but another choice of orbitals often changes a share by 10 to 60% of itself, and typically moves a centre by 0.1 eV, or by 0.3 for an early metal's d and 0.7 for a metal's p."}, "notes": ["Our DFT code projects the states on free atoms' orbitals, made orthogonal by Löwdin's method, and our own script averages over energy, so counts and shares are approximate.", "A shell's centre is the mean energy of the middle 80% of its filled states, over all its element's atoms, and its marks are the means around their 10% and 90% points. Its count includes its share of the bonds, so a formally empty shell has one too.", "Energies are from the Fermi level, and states are counted down to −12 eV, or −17 for Y 4d, Ga 4s and Ga 4p. A shell may have gaps between its marks, so its centre is a mean and needn't be a level. Weight in a distant band can pull a mark far out, and the centre too.", "Densities of states are of both spins, and are converged to about 5%, except beside narrow peaks and in dips. Those at the Fermi level are averaged over about 0.1 eV, so beside a steep edge they take in its tail.", "The rest of the states lies in shells that aren't named, such as most elements' outer s, or in no orbital, as between the atoms. Most metals' empty p shells aren't projected on, so their neighbours' counts and shares take in part of that weight.", "The d shell of Y is wide enough to take in part of the neighbours' states, so its weight in the filled states and at the Fermi level can be too high."], "structure": {"cell": {"a": 4.287, "c": 6.862}, "sites": [["Y", "1a", 0, 0, 0], ["Ru", "1b", 0, 0, 0.5], ["Ga", "1c", 0.5, 0.5, 0], ["Ga", "4i", 0, 0.5, 0.3067]], "relaxed_in": "r²SCAN", "starting_structure": "a calculated one from the Alexandria database"}, "values": {"filled_shells": {"Y 4d": {"electrons_per_atom": 2.4, "centre_eV": -2.76, "lower_mark_eV": -6.9, "upper_mark_eV": -0.6}, "Ru 4d": {"electrons_per_atom": 7.5, "centre_eV": -2.44, "lower_mark_eV": -4.9, "upper_mark_eV": -0.8}, "Ga 4s": {"electrons_per_atom": 1.1, "centre_eV": -6.48, "lower_mark_eV": -9.3, "upper_mark_eV": -2.9}, "Ga 4p": {"electrons_per_atom": 1.9, "centre_eV": -3.44, "lower_mark_eV": -7.9, "upper_mark_eV": -0.8}}, "states_at_the_fermi_level_per_eV_per_atom": 0.31, "mean_states_per_eV_per_atom_in_ranges_from_the_fermi_level": {"−1.5 to 0 eV": 0.52, "−0.3 to 0 eV": 0.33, "0 to 0.3 eV": 0.31, "0 to 1.5 eV": 0.35}, "shares_at_the_fermi_level_percent": {"Ga 4p": 48, "Ru 4d": 27, "Y 4d": 16, "Ga 4s": 6, "the rest": 3}, "states_at_the_fermi_level_per_eV_per_atom_of_its_element": {"Y 4d": 0.34, "Ru 4d": 0.59, "Ga 4s": 0.027, "Ga 4p": 0.21}}, "ground_state": {"method": "r²SCAN", "program": "our DFT code", "energy_above_hull_meV_per_atom": 41, "magnetic_order": "none"}, "notes_on_the_results": {"notes": ["Within 1.5 eV of the Fermi level the density of states, per eV and atom and averaged over about 0.1 eV, is highest (0.85) at −1.20 eV. Within 1.5 eV of the Fermi level it is lowest (0.27) at +0.50 eV."]}, "run_times": {"this_property": ["Our DFT code, r²SCAN single point with density of states (7 atoms, 320 k-points, 2,250-point k-mesh for the density of states): 26 s on 4 vCPUs (AMD EPYC)."]}}